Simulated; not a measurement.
{"formula": "Mg5FeO6", "space_group": "C2/m", "property": "Bader charges", "method": {"name": "r²SCAN+U (U = 2.5 eV on Fe), with Bader's analysis of the density", "program": "our DFT code", "known_error": "In our tests on over 100 crystals, our DFT code's and VASP's mean charges of an element differed by 0.01 e in the median, and by about 0.3 e at most, in perchlorates, where our DFT code's match a calculation with all the electrons."}, "notes": ["A Bader charge is not an oxidation state: in a salt it's usually smaller, and in an alloy it also counts how the atoms share the space.", "Our own script averages the atoms' charges, and gives any maximum of the density on a bond between two like atoms of a non-metal or metalloid to those atoms.", "The remaining notes are on the crystal's structure and ground state.", "In our tests on oxides, the gap in r²SCAN with a U missed measured ones by 0.5 eV on average, and was about as often too wide as too narrow.", "r²SCAN+U can choose the wrong magnetic order, or give one to a crystal that really has none."], "caution": "The crystal's structure or ground state is in some doubt; see the notes after the results.", "structure": {"cell": {"a": 5.19, "b": 8.976, "c": 5.189, "beta": 110.05}, "sites": [["Mg", "2a", 0, 0, 0], ["Mg", "4g", 0, 0.3347, 0], ["Mg", "4h", 0, 0.1653, 0.5], ["Fe", "2d", 0, 0.5, 0.5], ["O", "4i", 0.2426, 0, 0.7577], ["O", "8j", 0.2484, 0.1701, 0.2491]], "relaxed_in": "r²SCAN+U (U = 2.5 eV on Fe)", "starting_structure": "a calculated one from the Alexandria database"}, "values": {"mean_charges_e": {"Mg": 1.75, "Fe": 1.39, "O": -1.69}, "mean_basin_volumes_Å3": {"Mg": 4.5, "Fe": 9.1, "O": 13.7}}, "ground_state": {"method": "r²SCAN+U", "program": "our DFT code", "energy_above_hull_meV_per_atom": 10, "magnetic_order": "antiferromagnetic"}, "notes_on_the_results": {"notes": ["The remaining notes are on the crystal's structure and ground state.", "The lowest calculated mixture of competing phases rests on the fitted energy of Fe, with which that metal's compounds are usually off by 0.1 eV for each of its atoms, and seldom by over 0.3. Alloys and other metal-rich compounds of Fe are left out in r²SCAN+U, and one of them might lower the mixture."]}, "run_times": {"this_property": ["Our DFT code, r²SCAN+U single point with Bader charges (24 atoms, 196 k-points, spin-polarised): 38 s on 16 vCPUs (AMD EPYC)."]}}